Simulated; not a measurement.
{"formula": "Sc3NiPt2", "space_group": "P-3m1", "property": "optical response and colour of a metal", "method": {"name": "r²SCAN", "program": "dft", "known_error": "In our tests on 21 metals, its reflectance near 633 nm missed the measured one by 4 percentage points in the median, but by 19 to 28 in copper, TiN and AuAl₂, and in an earlier test by 38 in VN."}, "notes": ["The spectrum is that of independent particles, without local fields or spin–orbit coupling. The free electrons' damping isn't calculated, but taken as 0.1 eV. The transitions between bands are smeared by 0.1 eV, and their lifetimes, which would smooth peaks and dips, are left out.", "A reflectance is a flat surface's at normal incidence, and the colour is that of its mirror reflection in daylight. They and ε are means over polarisations. The film is free-standing and has that mean ε, and the sunlight is AM1.5G. The sphere is far smaller than the wavelength, and a value for a range is a mean over photon energy. The dip is the lowest clear local minimum from 390 to 750 nm, and its place is only rough.", "The lowest plasmon is taken as the first energy at which ε₁ rises through zero with an ε₂ under 2, or under 5 if that zero is sharp. The strongest peak of energy loss can lie far higher. Over 8 eV ε₁ often grazes zero, so the plasmon can be many eV wide, and another zero could have counted. Its energy hasn't been tested against measurement."], "values": {"unscreened_plasma_energy_of_free_electrons_eV": 5.52, "least_unscreened_plasma_energy_over_polarisations_eV": 5.46, "polarisation_of_plasmon_and_onset": "none, as they are those of the mean ε", "lowest_plasmon_eV": 12.52, "interband_onset_eV": null, "reflectance_percent": {"450 nm": 26, "550 nm": 41, "633 nm": 54, "650 nm": 56}, "permittivity_at_633_nm": {"ε1": -4.4, "ε2": 7.0}, "dip_in_reflectance": {"wavelength_nm": 450, "reflectance_percent": 26}, "interband_ε2": {"0.5 eV": 41, "0.75 eV": 19, "1 eV": 13, "1.25 eV": 7.4, "1.5 eV": 7.8, "2 eV": 6.5, "3 eV": 6.2, "5 eV": 16}, "plasmonic_quality_−ε1/ε2_at_633_nm": 0.63, "colour_CIELAB": {"L*": 70, "a*": 7, "b*": 20, "C*": 21}, "sunlight_absorbed_by_an_opaque_piece_percent": 37, "daylight_through_a_10_nm_film_percent": 53, "width_of_hyperbolic_range_eV": 0.0, "absorption_of_a_small_sphere_in_water_um2_per_um3": {"400 to 700 nm": 27, "700 to 1350 nm": 6.6}, "mean_interband_ε2_from_800_to_2500_nm": 14}, "structure": {"cell": {"a": 4.585, "c": 11.252}, "sites": [["Sc", "2c", 0, 0, 0.2458], ["Sc", "2d", "1/3", "2/3", 0.0817], ["Sc", "2d", "1/3", "2/3", 0.5867], ["Ni", "2d", "1/3", "2/3", 0.8314], ["Pt", "1a", 0, 0, 0], ["Pt", "1b", 0, 0, 0.5], ["Pt", "2d", "1/3", "2/3", 0.3262]], "relaxed_in": "r²SCAN", "starting_structure": "a calculated one from the Alexandria database"}, "ground_state": {"method": "r²SCAN", "program": "dft", "energy_above_hull_meV_per_atom": 5, "magnetic_order": "none"}, "notes_on_the_results": {"notes": ["The mean ε₁ first rises through zero at 2.43 eV, but with an ε₂ of 5.5 that is too damped to count as a plasmon. The lowest zero that is sharp, or has little loss, is the plasmon at 12.52 eV.", "Up to 8 eV, the mean ε₂ of the transitions between bands has a local peak of 16 at 5.0 eV. It is already over 1 at 0.3 eV, the lowest energy that is looked at, so no onset is given. A clear window, in which it stays under 1 just above the plasmon, is looked for only where the plasmon lies under 5 eV.", "At 633 nm, depending on the polarisation, it reflects 55% across c and 52% along c, a contrast of 2 points by the unrounded values.", "Between 0.5 and 5 eV, a small sphere of it in water absorbs with its most prominent peak at 2.32 eV, where its cross-section for each volume is 35 μm² per μm³ and ε is −0.95 + 5.7i for the polarisation that absorbs most. The sphere's plasmon needs ε₁ near −3.5 and a small ε₂.", "From 5.05 eV to 5.13 eV, ε₁ is negative for one polarisation and positive for another. But to count as hyperbolic it has to be larger in size than ε₂ in both, and no such range is 0.05 eV wide. Within that stretch it comes nearest at 5.09 eV, where ε is −0.79 + 15i across c and 0.79 + 16i along c."]}, "run_times": {"this_property": ["r²SCAN single point with independent-particle optics (12 atoms, 400 k-points, 210 bands, k·p interpolation between the k-points): 2.9 min on 4 vCPUs (AMD EPYC)."]}}